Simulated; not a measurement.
{"formula": "LaAu9Sn2", "space_group": "R-3m", "property": "Mössbauer parameters", "of": {"nucleus": "197Au"}, "method": {"name": "r²SCAN", "program": "dft", "known_error": "Those of linear gold(I) were 11 to 38% too small, and those of square-planar gold(III) up to 1.9 mm/s off, most of all where the measured one is near zero."}, "notes": ["Spin–orbit coupling is left out, which can move the gradients at and beside Au and Sn. In our tests it moved some heavy elements' by next to nothing, and Bi's in Bi₂Se₃ by over half."], "structure": {"cell": {"a": 5.625, "c": 27.451}, "sites": [["La", "3a", 0, 0, 0], ["Au", "3b", 0, 0, 0.5], ["Au", "6c", 0, 0, 0.3334], ["Au", "18h", 0.1651, 0.8349, 0.2494], ["Sn", "6c", 0, 0, 0.1492]], "relaxed_in": "r²SCAN", "starting_structure": "a calculated one from the Alexandria database"}, "values": {"sites": {"Au1": {"isomer_shift_mm_per_s": null, "quadrupole_splitting_mm_per_s": -2.54, "Vzz_1e21_V_per_m2": -24.0, "asymmetry": 0, "Vzz_axis": "along c"}, "Au2": {"isomer_shift_mm_per_s": null, "quadrupole_splitting_mm_per_s": -2.75, "Vzz_1e21_V_per_m2": -25.9, "asymmetry": 0, "Vzz_axis": "along c"}, "Au3": {"isomer_shift_mm_per_s": null, "quadrupole_splitting_mm_per_s": -2.33, "Vzz_1e21_V_per_m2": -20.2, "asymmetry": 0.74, "Vzz_axis": "at 32° to its shortest bond (to Au)"}}}, "ground_state": {"method": "r²SCAN", "program": "dft", "energy_above_hull_meV_per_atom": 105, "magnetic_order": "none"}, "notes_on_the_results": {"notes": ["The parameters are for atoms at rest. Velocities are for the γ ray of 77.3 keV. The splitting has the sign of eQVzz, for the ground level's tabulated quadrupole moment Q of +547 mb (Stone, IAEA, INDC(NDS)-0833, 2021). A site's number counts its element's sites in the structure's order.", "At Au1 the isomer shift comes out as +0.55 mm/s.", "At Au2 the isomer shift comes out as +2.04 mm/s.", "At Au3 the isomer shift comes out as +0.64 mm/s.", "By Löwdin's projections in the DFT code, Au1's d orbitals hold 9.74 electrons, and dxy + dx²−y² − (dxz + dyz)/2 − dz² is −0.01, with z along the axis of Vzz; Au2's d orbitals hold 9.69 electrons, and dxy + dx²−y² − (dxz + dyz)/2 − dz² is +0.01, with z along the axis of Vzz; Au3's d orbitals hold 9.72 electrons, and dxy + dx²−y² − (dxz + dyz)/2 − dz² is +0.01, with z along the axis of Vzz. These counts move charge from anions to cations, so they compare only between sites with like neighbours, and to about 0.03 electron. A positive imbalance makes Vzz more positive, but uneven p orbitals, which aren't counted, often outweigh it.", "The isomer shift is against a source in Pt, from the density at the nucleus by a straight line that is fitted to the measured shifts of 12 sites. It misses those by nearly a fifth of their range, so the shift isn't given as a value."]}, "run_times": {"this_property": ["r²SCAN single point with electric field gradients (12 atoms, 864 k-points): 96 s on 4 vCPUs (Intel Xeon).", "r²SCAN single point with electric field gradients on a coarser k-mesh as a check (12 atoms, 392 k-points): 36 s on 4 vCPUs (Intel Xeon).", "r²SCAN single point (12 atoms, 392 k-points): 42 s on 4 vCPUs (Intel Xeon).", "Together these used 12 vCPU-minutes."]}}